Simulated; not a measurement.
{"formula": "RbCuF3", "space_group": "I4/mcm", "property": "infrared spectrum", "method": {"name": "r²SCAN, from the harmonic vibrations at Γ and the Born charges, with those charges from Berry phases, and with the electronic permittivity in HSE06", "program": "dft", "known_error": "In our tests of r²SCAN on 200 measured infrared and Raman lines of 41 crystals, half of the frequencies were within 1.6% and nine in ten within 7%, soft ones worst, but no intensity was compared with a measurement; none of those tests was on a magnet."}, "notes": ["In our tests HSE06's electronic permittivity was 5% below the measured one in MnO, and 7 to 25% below PBEsol+U's in four oxides.", "Only a few kinds of bond are examined in naming a mode's motion, so it may also stretch others.", "The lines are at their harmonic, transverse frequencies. Stability away from Γ wasn't calculated. Intensities are areas, averaged over directions and for a mole of the formula as it's written. A relative one has the largest as 100, and is null where symmetry forbids the line. Brackets give the direction of the field that is absorbed. Only the main shares of the kinetic energy are given.", "The remaining notes are on the crystal's structure and ground state.", "r²SCAN can choose the wrong magnetic order, or give one to a crystal that really has none."], "caution": "The crystal's structure or ground state is in some doubt; see the notes after the results.", "values": {"infrared_active_lines": 8, "strongest_line_cm-1": 488, "its_intensity_km_per_mol": 311, "total_intensity_km_per_mol": 946, "highest_polar_longitudinal_frequency_cm-1": 542, "lines": [{"frequency_cm-1": 92, "symmetry": "Eg", "relative_intensity": null, "raman_active": true, "kinetic_energy": "Rb 78%, F 22%"}, {"frequency_cm-1": 104, "symmetry": "A2g", "relative_intensity": null, "raman_active": false, "kinetic_energy": "Rb 96%"}, {"frequency_cm-1": 114, "symmetry": "Eu (⊥ c)", "relative_intensity": 18, "raman_active": false, "kinetic_energy": "Rb 55%, Cu 23%, F 22%"}, {"frequency_cm-1": 115, "symmetry": "Eg", "relative_intensity": null, "raman_active": true, "kinetic_energy": "F 79%, Rb 21%"}, {"frequency_cm-1": 116, "symmetry": "A2u (∥ c)", "relative_intensity": 5, "raman_active": false, "kinetic_energy": "Rb 57%, Cu 29%"}, {"frequency_cm-1": 134, "symmetry": "B1g", "relative_intensity": null, "raman_active": true, "kinetic_energy": "F 100%"}, {"frequency_cm-1": 140, "symmetry": "Eu (⊥ c)", "relative_intensity": 10, "raman_active": false, "kinetic_energy": "Cu 76%, F 22%"}, {"frequency_cm-1": 200, "symmetry": "Eu (⊥ c)", "relative_intensity": 18, "raman_active": false, "kinetic_energy": "F 87%"}, {"frequency_cm-1": 200, "symmetry": "B1u", "relative_intensity": null, "raman_active": false, "kinetic_energy": "F 84%, Cu 16%"}, {"frequency_cm-1": 211, "symmetry": "A2g", "relative_intensity": null, "raman_active": false, "kinetic_energy": "F 96%"}, {"frequency_cm-1": 241, "symmetry": "Eu (⊥ c)", "relative_intensity": 40, "raman_active": false, "kinetic_energy": "F 77%, Cu 23%"}, {"frequency_cm-1": 247, "symmetry": "A2u (∥ c)", "relative_intensity": 42, "raman_active": false, "kinetic_energy": "F 74%, Cu 25%"}, {"frequency_cm-1": 252, "symmetry": "Eg", "relative_intensity": null, "raman_active": true, "kinetic_energy": "F 99%"}, {"frequency_cm-1": 286, "symmetry": "B2g", "relative_intensity": null, "raman_active": true, "kinetic_energy": "F 100%", "motion": "stretches Cu–F"}, {"frequency_cm-1": 286, "symmetry": "B1u", "relative_intensity": null, "raman_active": false, "kinetic_energy": "Cu 84%, F 16%"}, {"frequency_cm-1": 363, "symmetry": "A1g", "relative_intensity": null, "raman_active": true, "kinetic_energy": "F 100%", "motion": "stretches Cu–F"}, {"frequency_cm-1": 453, "symmetry": "A2u (∥ c)", "relative_intensity": 70, "raman_active": false, "kinetic_energy": "F 85%, Cu 15%", "motion": "stretches Cu–F"}, {"frequency_cm-1": 482, "symmetry": "B2g", "relative_intensity": null, "raman_active": true, "kinetic_energy": "F 100%", "motion": "stretches Cu–F"}, {"frequency_cm-1": 488, "symmetry": "Eu (⊥ c)", "relative_intensity": 100, "raman_active": false, "kinetic_energy": "F 64%, Cu 36%", "motion": "stretches Cu–F"}]}, "structure": {"cell": {"a": 6.012, "c": 7.861}, "sites": [["Rb", "4a", 0, 0, 0.25], ["Cu", "4d", 0, 0.5, 0], ["F", "4b", 0, 0.5, 0.25], ["F", "8h", 0.2206, 0.7206, 0]], "relaxed_in": "r²SCAN", "starting_structure": "a calculated one from the Materials Project"}, "ground_state": {"method": "r²SCAN", "program": "dft", "energy_above_hull_meV_per_atom": 0, "magnetic_order": "antiferromagnetic"}, "notes_on_the_results": {"notes": ["By symmetry, the optical modes are A1g + B1g + 2B2g + 3Eg, seen in Raman spectra alone; 3A2u + 5Eu, seen in infrared spectra alone; and 2A2g + 2B1u, seen in neither.", "The Born charges, as means over directions and each element's atoms, are 1.26 for Rb, 2.12 for Cu and −1.13 for F. A line's dipole needn't follow from the mean Born charges, since their principal values run from 1.63 to 2.37 for Cu and from −1.90 to −0.72 for F.", "The remaining notes are on the crystal's structure and ground state.", "Without a U, the gap in r²SCAN of a compound with moments on an open d shell can be several times too narrow."]}, "run_times": {"this_property": ["r²SCAN finite-difference Γ-point phonons with their ground state (20 atoms, 64 k-points, spin-polarised): 72 s on 16 vCPUs (AMD EPYC).", "r²SCAN single point with Berry-phase polarisation (20 atoms, 100 k-points, spin-polarised): 19 s on 4 vCPUs (AMD EPYC).", "r²SCAN single point with Berry-phase polarisation, 9 runs (20 atoms, 100 k-points, spin-polarised): 14 to 20 s each on 16 vCPUs, summing to 2.5 min.", "HSE06 single point (20 atoms, 3×3×3 k-mesh, spin-polarised): 16 s on 16 vCPUs (AMD EPYC).", "HSE06 DFPT permittivity and Born charges with their ground state (20 atoms, 3×3×3 k-mesh, further k-points of its own for the field's response, spin-polarised): 2.6 min on 32 vCPUs (AMD EPYC).", "Together these used 2.5 vCPU-hours."]}}